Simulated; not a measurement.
{"material": "amorphous Hf₀.₈Ge₀.₂O₂ on Si₃Ge", "family": "amorphous insulators on silicon, germanium and other cubic channels", "design": {"channel": "Si3Ge", "host": "Hf", "guest": "Ge", "share": 0.2, "nitrogen": 0}, "what": "one periodic stack of amorphous Hf₀.₈Ge₀.₂O₂ and Si₃Ge(001), with two interfaces", "formula": "Hf32Ge32O96Si64", "method": "A stack is periodic, with two abrupt interfaces on Si₃Ge(001), and has no native oxide, interlayer, hydrogen or fixed charge. The insulator has just enough extra anions to take the electrons of the faces' cut bonds. The channel is an unstrained, ordered cell of eight atoms, and not a random alloy. The insulator was melted and quenched between the faces by the learned potential PET-MAD, with every mass set to 25 u, under restraints that keep the channel whole, its back bonds free of anions, the anions apart and the film unpolarised. Then r²SCAN relaxed it for up to about eight steps at one k-point, with the channel's inner planes held, and lined up the two sides by the potentials at their atoms. The insulator's edges are medians over 6 cells of the glass alone, which PET-MAD quenched and r²SCAN relaxed. They are from PBE0 with 1/ε∞ of exact exchange, in one snapshot of PET-MAD's zero-point and 300 K vibrations. The channel's edges are HSE06's at r²SCAN's lattice, with the valence edge raised as spin–orbit coupling raises r²SCAN's. The code is our DFT code, but for the channel's lattice and spin–orbit shift and the glass's ε∞, which are VASP's.", "check_against_measurements": {"summary": "This method failed its check, against internal photoemission from one group on 12 channels and photoemission from seven groups on silicon. Between channels, a change in the insulator's conduction edge over the channel's valence edge was 0.68 eV off (root mean square), where 0.5 was allowed and predicting no change gives 0.70. A change of insulator was 0.69 eV off for electrons, against 0.64, and 0.87 for holes, against 0.92. Without silica, both were about twice as far off as predicting no change. Against internal photoemission, the conduction edges of insulators other than silica lay 0.5 eV too low on silicon, on average, and 0.5 eV too high on germanium. Barriers for holes were 0.7 eV too high on average, and Al₂O₃'s and HfO₂'s on silicon 0.9 to 2.3 eV too high. Nine of the alloy channels weren't compared, SiGe among them. The channel's gap, which the barrier for electrons subtracts, is unchecked, as are the density, the permittivity and the bonds.", "properties": {}}, "caveats": ["The potential feels no long-range field, and it sets where the ions near the interface end up, and so the interface's dipole. Melting eight pairs again in r²SCAN moved their mean barriers by up to 0.7 eV, and the standard errors leave that out.", "A stack has a gap if r²SCAN gives it over 0.3 eV at its one k-point. The others are averaged in, and the mean is unsound if they are the majority.", "By our own rule, a cell is partly crystallised if its cations' strongest Bragg peak is over half a perfect crystal's. Glassy ones have 0.15 to 0.4 of it, and some lie between.", "The hybrid's gaps of these glasses can miss those of real films by about 2 eV either way. Silica's is 9.9 eV against a measured 8.9 (Afanas'ev and Stesmans, 2000)."], "against_photoemission": "This very pair wasn't compared. In the check's HfO₂ on Si, the insulator's conduction edge over the channel's valence edge is 0.65 eV below the median of 3 series of measurements (whose values span 0.1 eV), and the barrier for holes is 1.12 eV above the median of 6 series of measurements (whose values span 0.6 eV). In the check's Hf₀.₉Si₀.₁O₂ on Si, the insulator's conduction edge over the channel's valence edge is 0.25 eV below one group's measured value, and the barrier for holes is 0.63 eV above one group's measured value. This design may miss by another amount.", "this_stack": {"electron_barrier_ev": 2.048, "hole_barrier_ev": 3.104, "r2scan_gap_at_one_k_point_ev": 0.055}, "mean_of_all_stacks": {"electron_barrier_ev": 1.816, "hole_barrier_ev": 3.338, "percent_with_a_gap": 50.0}, "partly_crystallised": false, "strongest_bragg_peak_of_the_cations": 0.23, "mean_atom_of_the_channel_faces": {"bonds_to_insulator_anions": 2.125, "bonds_to_insulator_cations": 0.0, "bonds_along_the_face": 0.0, "share_with_under_four_bonds": 0.0}, "largest_force_left_ev_angstrom": 0.066, "quench_ps": 14.1, "structure_from_learned_potential": {"lattice_angstrom": [[10.99, 0.0, 0.0], [0.0, 10.99, 0.0], [0.0, 0.0, 30.836]], "sites_fractional": [["Si", 0.0129, 0.0508, 0.448], ["Si", 0.2409, 0.233, 0.4455], ["Si", 0.979, 0.4792, 0.448], ["Si", 0.2638, 0.7854, 0.4501], ["Si", 0.4858, 0.9812, 0.4494], ["Si", 0.7622, 0.2844, 0.4458], ["Si", 0.5227, 0.5126, 0.4475], ["Si", 0.7318, 0.7189, 0.4543], ["Ge", 0.1247, 0.3748, 0.4033], ["Si", 0.3863, 0.1282, 0.4029], ["Ge", 0.1111, 0.882, 0.4063], ["Si", 0.3717, 0.6288, 0.408], ["Ge", 0.6239, 0.3816, 0.3982], ["Si", 0.8704, 0.1399, 0.4013], ["Ge", 0.6313, 0.8698, 0.4072], ["Si", 0.877, 0.6276, 0.4048], ["Si", 0.0004, 0.2533, 0.356], ["Ge", 0.2506, 0.0015, 0.3587], ["Si", 0.9984, 0.7513, 0.3588], ["Ge", 0.2524, 0.5042, 0.359], ["Si", 0.5013, 0.2507, 0.3562], ["Ge", 0.7507, 0.0004, 0.3589], ["Si", 0.5, 0.7488, 0.3597], ["Ge", 0.7559, 0.5069, 0.3558], ["Si", 0.1236, 0.1264, 0.3119], ["Si", 0.3764, 0.3736, 0.3119], ["Si", 0.1236, 0.6264, 0.3119], ["Si", 0.3764, 0.8736, 0.3119], ["Si", 0.6236, 0.1264, 0.3119], ["Si", 0.8764, 0.3736, 0.3119], ["Si", 0.6236, 0.6264, 0.3119], ["Si", 0.8764, 0.8736, 0.3119], ["Si", 0.9986, 0.0014, 0.2683], ["Si", 0.2514, 0.2486, 0.2683], ["Si", 0.9986, 0.5014, 0.2683], ["Si", 0.2514, 0.7486, 0.2683], ["Si", 0.4986, 0.0014, 0.2683], ["Si", 0.7514, 0.2486, 0.2683], ["Si", 0.4986, 0.5014, 0.2683], ["Si", 0.7514, 0.7486, 0.2683], ["Ge", 0.1236, 0.3736, 0.2237], ["Si", 0.3764, 0.1264, 0.2237], ["Ge", 0.1236, 0.8736, 0.2237], ["Si", 0.3764, 0.6264, 0.2237], ["Ge", 0.6236, 0.3736, 0.2237], ["Si", 0.8764, 0.1264, 0.2237], ["Ge", 0.6236, 0.8736, 0.2237], ["Si", 0.8764, 0.6264, 0.2237], ["Si", 0.9986, 0.2486, 0.1782], ["Ge", 0.2514, 0.0014, 0.1782], ["Si", 0.9986, 0.7486, 0.1782], ["Ge", 0.2514, 0.5014, 0.1782], ["Si", 0.4986, 0.2486, 0.1782], ["Ge", 0.7514, 0.0014, 0.1782], ["Si", 0.4986, 0.7486, 0.1782], ["Ge", 0.7514, 0.5014, 0.1782], ["Si", 0.1236, 0.1264, 0.1337], ["Si", 0.3764, 0.3736, 0.1337], ["Si", 0.1236, 0.6264, 0.1337], ["Si", 0.3764, 0.8736, 0.1337], ["Si", 0.6236, 0.1264, 0.1337], ["Si", 0.8764, 0.3736, 0.1337], ["Si", 0.6236, 0.6264, 0.1337], ["Si", 0.8764, 0.8736, 0.1337], ["Si", 0.0051, 0.9971, 0.0894], ["Si", 0.2494, 0.2466, 0.0892], ["Si", 0.9939, 0.5066, 0.0909], ["Si", 0.2526, 0.7519, 0.0902], ["Si", 0.4946, 0.0044, 0.0876], ["Si", 0.749, 0.2488, 0.0889], ["Si", 0.5081, 0.4911, 0.0914], ["Si", 0.753, 0.7522, 0.0877], ["Ge", 0.1025, 0.367, 0.0488], ["Si", 0.3803, 0.1362, 0.0414], ["Ge", 0.121, 0.8631, 0.0419], ["Si", 0.3854, 0.6217, 0.0524], ["Ge", 0.6114, 0.3545, 0.0406], ["Si", 0.8859, 0.1344, 0.0473], ["Ge", 0.6226, 0.8789, 0.0421], ["Si", 0.89, 0.6359, 0.0427], ["Si", 0.0132, 0.2328, 0.9958], ["Ge", 0.2326, 0.0208, 0.9963], ["Si", 0.9655, 0.766, 0.9833], ["Ge", 0.25, 0.4896, 0.0135], ["Si", 0.451, 0.3097, 0.9827], ["Ge", 0.7783, 0.0015, 0.9997], ["Si", 0.5226, 0.717, 0.0044], ["Ge", 0.748, 0.5031, 0.0052], ["O", 0.9015, 0.2089, 0.8766], ["Hf", 0.2644, 0.1603, 0.7173], ["O", 0.5538, 0.4228, 0.8296], ["O", 0.512, 0.7931, 0.6922], ["O", 0.4583, 0.6826, 0.8188], ["O", 0.3742, 0.8837, 0.4505], ["Ge", 0.0283, 0.7627, 0.6238], ["Hf", 0.5487, 0.9781, 0.6925], ["O", 0.2564, 0.6479, 0.7545], ["O", 0.6427, 0.632, 0.9902], ["O", 0.8821, 0.1805, 0.7738], ["O", 0.0887, 0.199, 0.7438], ["O", 0.4338, 0.1355, 0.6886], ["O", 0.777, 0.7471, 0.5028], ["Hf", 0.8919, 0.8941, 0.9099], ["O", 0.0807, 0.7889, 0.9506], ["Hf", 0.5025, 0.968, 0.5617], ["O", 0.6597, 0.1039, 0.8236], ["O", 0.936, 0.2993, 0.9582], ["O", 0.1419, 0.552, 0.8334], ["O", 0.03, 0.6663, 0.6678], ["Ge", 0.8258, 0.7919, 0.765], ["Hf", 0.1547, 0.3267, 0.6326], ["O", 0.0037, 0.9805, 0.7101], ["O", 0.238, 0.562, 0.963], ["O", 0.5466, 0.5604, 0.8929], ["O", 0.934, 0.6959, 0.7885], ["O", 0.8086, 0.7151, 0.7152], ["O", 0.2086, 0.8318, 0.8242], ["O", 0.4317, 0.963, 0.8353], ["O", 0.6112, 0.2725, 0.7578], ["O", 0.0271, 0.483, 0.8977], ["O", 0.282, 0.7183, 0.8892], ["O", 0.8519, 0.4078, 0.7367], ["Hf", 0.4045, 0.0796, 0.8959], ["O", 0.3217, 0.4614, 0.8797], ["Ge", 0.2479, 0.4803, 0.7269], ["O", 0.0819, 0.473, 0.7391], ["O", 0.546, 0.0593, 0.6208], ["O", 0.0345, 0.0017, 0.9044], ["Hf", 0.7664, 0.7509, 0.5692], ["O", 0.7019, 0.256, 0.6252], ["Hf", 0.6673, 0.7261, 0.6708], ["O", 0.115, 0.1326, 0.9825], ["O", 0.4987, 0.2431, 0.5568], ["O", 0.6837, 0.2533, 0.4893], ["O", 0.3389, 0.2814, 0.6151], ["O", 0.4964, 0.4337, 0.4915], ["Hf", 0.7444, 0.0613, 0.6206], ["O", 0.1419, 0.1239, 0.452], ["O", 0.3208, 0.0406, 0.5542], ["O", 0.9321, 0.3608, 0.5666], ["O", 0.1658, 0.1363, 0.6599], ["O", 0.9106, 0.9063, 0.9877], ["Hf", 0.5079, 0.2457, 0.639], ["O", 0.3452, 0.4212, 0.7679], ["O", 0.7944, 0.9559, 0.862], ["Hf", 0.6885, 0.6548, 0.9207], ["Hf", 0.457, 0.301, 0.7936], ["Hf", 0.8726, 0.3825, 0.9036], ["O", 0.676, 0.9117, 0.5732], ["O", 0.7834, 0.5862, 0.8686], ["Ge", 0.1634, 0.4135, 0.8716], ["O", 0.5737, 0.0228, 0.8964], ["O", 0.2207, 0.7761, 0.5], ["Hf", 0.795, 0.4119, 0.6042], ["Hf", 0.2726, 0.9935, 0.8006], ["O", 0.1303, 0.2156, 0.5765], ["Hf", 0.0299, 0.5182, 0.5574], ["Hf", 0.6699, 0.4212, 0.72], ["Hf", 0.3045, 0.2157, 0.5535], ["O", 0.1704, 0.4563, 0.5892], ["O", 0.6927, 0.7733, 0.7975], ["Ge", 0.0584, 0.0201, 0.6587], ["O", 0.6261, 0.5494, 0.7592], ["Hf", 0.9887, 0.3438, 0.7773], ["O", 0.6519, 0.6797, 0.6101], ["Hf", 0.3721, 0.6001, 0.9244], ["Hf", 0.61, 0.9162, 0.8346], ["Hf", 0.0804, 0.1538, 0.8675], ["Hf", 0.7306, 0.124, 0.8848], ["Hf", 0.9622, 0.6099, 0.8439], ["O", 0.2833, 0.2762, 0.4932], ["O", 0.939, 0.0774, 0.6273], ["O", 0.7625, 0.5142, 0.6674], ["O", 0.0365, 0.5271, 0.4931], ["O", 0.4683, 0.7336, 0.956], ["O", 0.5261, 0.0073, 0.4985], ["O", 0.3385, 0.1663, 0.7797], ["O", 0.4349, 0.2312, 0.8568], ["O", 0.6351, 0.7806, 0.8797], ["O", 0.7765, 0.49, 0.9475], ["O", 0.9879, 0.403, 0.6525], ["Ge", 0.5897, 0.3389, 0.5246], ["O", 0.2959, 0.5665, 0.6816], ["O", 0.8885, 0.8237, 0.6094], ["O", 0.8021, 0.1139, 0.5644], ["O", 0.2894, 0.9762, 0.9419], ["O", 0.5398, 0.3821, 0.6779], ["O", 0.8702, 0.381, 0.4591], ["O", 0.1072, 0.7068, 0.5779], ["O", 0.8473, 0.954, 0.7677], ["O", 0.0802, 0.0426, 0.8075], ["O", 0.3968, 0.8313, 0.573], ["O", 0.6876, 0.3031, 0.8975], ["Hf", 0.1664, 0.8624, 0.8957], ["O", 0.6988, 0.9007, 0.6612], ["O", 0.0014, 0.7775, 0.873], ["Hf", 0.7113, 0.1107, 0.7592], ["O", 0.7822, 0.0399, 0.9424], ["Hf", 0.9398, 0.5283, 0.6944], ["O", 0.3186, 0.3416, 0.0017], ["O", 0.1179, 0.3089, 0.8265], ["O", 0.8751, 0.5866, 0.583], ["O", 0.4574, 0.2175, 0.9404], ["O", 0.0777, 0.9667, 0.5556], ["Hf", 0.5152, 0.3689, 0.8922], ["Ge", 0.2907, 0.7249, 0.6991], ["Ge", 0.9947, 0.0651, 0.7591], ["O", 0.1655, 0.2751, 0.9037], ["O", 0.8492, 0.7338, 0.945], ["O", 0.4805, 0.4368, 0.9549], ["O", 0.5842, 0.9759, 0.7566], ["O", 0.6704, 0.4332, 0.5591], ["O", 0.6231, 0.6175, 0.4592], ["O", 0.6917, 0.1059, 0.6939], ["O", 0.9476, 0.0702, 0.4937], ["Hf", 0.6144, 0.6035, 0.8222], ["O", 0.2549, 0.9851, 0.7371], ["O", 0.9082, 0.4311, 0.8268], ["Hf", 0.9785, 0.1148, 0.5562], ["Hf", 0.2802, 0.6683, 0.8186], ["Hf", 0.2184, 0.8569, 0.5572], ["O", 0.2388, 0.3404, 0.6939], ["O", 0.127, 0.8881, 0.6363], ["O", 0.2366, 0.0435, 0.8666]]}, "structure_after_r2scan": {"lattice_angstrom": [[10.99, 0.0, 0.0], [0.0, 10.99, 0.0], [0.0, 0.0, 30.836]], "sites_fractional": [["Si", 0.0124, 0.0495, 0.4461], ["Si", 0.2405, 0.2296, 0.4439], ["Si", 0.9786, 0.4737, 0.4471], ["Si", 0.264, 0.7807, 0.4493], ["Si", 0.4856, 0.9758, 0.4483], ["Si", 0.7629, 0.2791, 0.4441], ["Si", 0.5222, 0.508, 0.4465], ["Si", 0.732, 0.712, 0.4528], ["Ge", 0.1252, 0.3735, 0.4023], ["Si", 0.3877, 0.1258, 0.4024], ["Ge", 0.1109, 0.8782, 0.4058], ["Si", 0.3713, 0.6247, 0.4074], ["Ge", 0.6237, 0.3781, 0.3971], ["Si", 0.8687, 0.1354, 0.3996], ["Ge", 0.6321, 0.8659, 0.4063], ["Si", 0.8781, 0.6242, 0.4043], ["Si", 0.9996, 0.2516, 0.3561], ["Ge", 0.2502, 0.0006, 0.3588], ["Si", 0.9977, 0.7496, 0.3582], ["Ge", 0.2522, 0.5033, 0.3581], ["Si", 0.5001, 0.2485, 0.3555], ["Ge", 0.7491, 0.998, 0.3578], ["Si", 0.499, 0.7464, 0.3597], ["Ge", 0.7556, 0.5057, 0.3557], ["Si", 0.1236, 0.1264, 0.3119], ["Si", 0.3764, 0.3736, 0.3119], ["Si", 0.1236, 0.6264, 0.3119], ["Si", 0.3764, 0.8736, 0.3119], ["Si", 0.6236, 0.1264, 0.3119], ["Si", 0.8764, 0.3736, 0.3119], ["Si", 0.6236, 0.6264, 0.3119], ["Si", 0.8764, 0.8736, 0.3119], ["Si", 0.9986, 0.0014, 0.2683], ["Si", 0.2514, 0.2486, 0.2683], ["Si", 0.9986, 0.5014, 0.2683], ["Si", 0.2514, 0.7486, 0.2683], ["Si", 0.4986, 0.0014, 0.2683], ["Si", 0.7514, 0.2486, 0.2683], ["Si", 0.4986, 0.5014, 0.2683], ["Si", 0.7514, 0.7486, 0.2683], ["Ge", 0.1236, 0.3736, 0.2237], ["Si", 0.3764, 0.1264, 0.2237], ["Ge", 0.1236, 0.8736, 0.2237], ["Si", 0.3764, 0.6264, 0.2237], ["Ge", 0.6236, 0.3736, 0.2237], ["Si", 0.8764, 0.1264, 0.2237], ["Ge", 0.6236, 0.8736, 0.2237], ["Si", 0.8764, 0.6264, 0.2237], ["Si", 0.9986, 0.2486, 0.1782], ["Ge", 0.2514, 0.0014, 0.1782], ["Si", 0.9986, 0.7486, 0.1782], ["Ge", 0.2514, 0.5014, 0.1782], ["Si", 0.4986, 0.2486, 0.1782], ["Ge", 0.7514, 0.0014, 0.1782], ["Si", 0.4986, 0.7486, 0.1782], ["Ge", 0.7514, 0.5014, 0.1782], ["Si", 0.1236, 0.1264, 0.1337], ["Si", 0.3764, 0.3736, 0.1337], ["Si", 0.1236, 0.6264, 0.1337], ["Si", 0.3764, 0.8736, 0.1337], ["Si", 0.6236, 0.1264, 0.1337], ["Si", 0.8764, 0.3736, 0.1337], ["Si", 0.6236, 0.6264, 0.1337], ["Si", 0.8764, 0.8736, 0.1337], ["Si", 0.006, 0.993, 0.0894], ["Si", 0.2512, 0.2474, 0.0902], ["Si", 0.9926, 0.5076, 0.0912], ["Si", 0.2505, 0.7521, 0.0895], ["Si", 0.4966, 0.004, 0.0877], ["Si", 0.7468, 0.2486, 0.0886], ["Si", 0.5061, 0.492, 0.0912], ["Si", 0.7518, 0.7536, 0.0872], ["Ge", 0.1048, 0.368, 0.0506], ["Si", 0.3826, 0.1377, 0.0426], ["Ge", 0.1201, 0.8617, 0.0394], ["Si", 0.3816, 0.6202, 0.0514], ["Ge", 0.6085, 0.3561, 0.0397], ["Si", 0.881, 0.1258, 0.0484], ["Ge", 0.6198, 0.8779, 0.0399], ["Si", 0.8893, 0.6378, 0.0422], ["Si", 0.0161, 0.2244, 0.0022], ["Ge", 0.2375, 0.0237, 0.9996], ["Si", 0.967, 0.7613, 0.9819], ["Ge", 0.2504, 0.4845, 0.0126], ["Si", 0.447, 0.3012, 0.984], ["Ge", 0.7782, 0.9965, 0.9978], ["Si", 0.5156, 0.7164, 0.0032], ["Ge", 0.7414, 0.5091, 0.0089], ["O", 0.8959, 0.2026, 0.8783], ["Hf", 0.2641, 0.1377, 0.7166], ["O", 0.5508, 0.4066, 0.8293], ["O", 0.5038, 0.777, 0.6905], ["O", 0.4589, 0.6646, 0.8188], ["O", 0.3723, 0.8808, 0.4488], ["Ge", 0.0231, 0.7479, 0.6212], ["Hf", 0.543, 0.9603, 0.692], ["O", 0.259, 0.6244, 0.7533], ["O", 0.6356, 0.6319, 0.9883], ["O", 0.8789, 0.1611, 0.7721], ["O", 0.0861, 0.1739, 0.7402], ["O", 0.4321, 0.1181, 0.6865], ["O", 0.7788, 0.7381, 0.5012], ["Hf", 0.8614, 0.8775, 0.9065], ["O", 0.0817, 0.7756, 0.9482], ["Hf", 0.5, 0.9536, 0.5604], ["O", 0.6414, 0.1007, 0.8208], ["O", 0.9371, 0.2889, 0.9641], ["O", 0.135, 0.5351, 0.8311], ["O", 0.0214, 0.6517, 0.6651], ["Ge", 0.817, 0.7781, 0.7642], ["Hf", 0.1607, 0.311, 0.6314], ["O", 0.0054, 0.9581, 0.7082], ["O", 0.2296, 0.5516, 0.9614], ["O", 0.5432, 0.5576, 0.8926], ["O", 0.9311, 0.6861, 0.7852], ["O", 0.7939, 0.7045, 0.7143], ["O", 0.2021, 0.8086, 0.8192], ["O", 0.4277, 0.9437, 0.8345], ["O", 0.6077, 0.2593, 0.7554], ["O", 0.0124, 0.4581, 0.8921], ["O", 0.2722, 0.706, 0.8868], ["O", 0.8508, 0.3762, 0.7283], ["Hf", 0.3948, 0.0699, 0.8975], ["O", 0.3142, 0.4545, 0.8768], ["Ge", 0.2494, 0.4598, 0.726], ["O", 0.0811, 0.4531, 0.735], ["O", 0.5438, 0.0451, 0.6179], ["O", 0.0151, 0.9816, 0.8998], ["Hf", 0.7633, 0.733, 0.5675], ["O", 0.701, 0.2403, 0.6228], ["Hf", 0.6584, 0.7095, 0.6689], ["O", 0.1164, 0.1294, 0.9845], ["O", 0.496, 0.2307, 0.553], ["O", 0.6832, 0.2426, 0.4867], ["O", 0.341, 0.2657, 0.6133], ["O", 0.4955, 0.4255, 0.4895], ["Hf", 0.7418, 0.0418, 0.6191], ["O", 0.1425, 0.1196, 0.4475], ["O", 0.3179, 0.0279, 0.5513], ["O", 0.9306, 0.3411, 0.5638], ["O", 0.168, 0.1164, 0.658], ["O", 0.9051, 0.9003, 0.9815], ["Hf", 0.5077, 0.2288, 0.6375], ["O", 0.3465, 0.401, 0.7675], ["O", 0.7904, 0.9667, 0.8562], ["Hf", 0.6935, 0.638, 0.9202], ["Hf", 0.4564, 0.2792, 0.7942], ["Hf", 0.8683, 0.3627, 0.9125], ["O", 0.6706, 0.8922, 0.5715], ["O", 0.7737, 0.5696, 0.8649], ["Ge", 0.1564, 0.3959, 0.8679], ["O", 0.5667, 0.0164, 0.8941], ["O", 0.2199, 0.7699, 0.4989], ["Hf", 0.7933, 0.395, 0.6017], ["Hf", 0.2704, 0.9731, 0.8005], ["O", 0.1318, 0.2009, 0.5764], ["Hf", 0.0307, 0.5017, 0.5564], ["Hf", 0.6694, 0.4021, 0.7166], ["Hf", 0.3034, 0.203, 0.5516], ["O", 0.1727, 0.4381, 0.5865], ["O", 0.6901, 0.7597, 0.8007], ["Ge", 0.0566, 0.0041, 0.6571], ["O", 0.6285, 0.5318, 0.7562], ["Hf", 0.9869, 0.323, 0.7715], ["O", 0.6488, 0.6616, 0.6079], ["Hf", 0.3647, 0.5941, 0.9241], ["Hf", 0.6083, 0.9105, 0.8355], ["Hf", 0.0712, 0.1342, 0.8662], ["Hf", 0.7203, 0.1221, 0.8828], ["Hf", 0.9507, 0.5867, 0.8382], ["O", 0.2775, 0.2697, 0.4923], ["O", 0.936, 0.0647, 0.6271], ["O", 0.7625, 0.4976, 0.6639], ["O", 0.0373, 0.517, 0.4925], ["O", 0.4511, 0.7306, 0.9563], ["O", 0.5273, 0.9979, 0.4973], ["O", 0.3349, 0.1482, 0.7792], ["O", 0.4255, 0.2224, 0.8577], ["O", 0.6768, 0.7955, 0.8899], ["O", 0.7747, 0.4807, 0.9516], ["O", 0.9907, 0.3879, 0.6477], ["Ge", 0.5877, 0.327, 0.5219], ["O", 0.288, 0.5463, 0.6794], ["O", 0.8833, 0.8104, 0.6074], ["O", 0.7985, 0.0932, 0.5628], ["O", 0.3034, 0.9908, 0.9474], ["O", 0.5376, 0.3672, 0.6751], ["O", 0.8691, 0.3763, 0.4578], ["O", 0.1028, 0.6919, 0.5756], ["O", 0.8413, 0.9395, 0.7651], ["O", 0.0764, 0.0242, 0.8057], ["O", 0.392, 0.8196, 0.5724], ["O", 0.6824, 0.2997, 0.8989], ["Hf", 0.138, 0.8382, 0.8895], ["O", 0.6909, 0.884, 0.6595], ["O", 0.9814, 0.7607, 0.8701], ["Hf", 0.7068, 0.0973, 0.7573], ["O", 0.7691, 0.0346, 0.9402], ["Hf", 0.9394, 0.5072, 0.6905], ["O", 0.3107, 0.3359, 0.9992], ["O", 0.1057, 0.2909, 0.8235], ["O", 0.8744, 0.5699, 0.5809], ["O", 0.4577, 0.2128, 0.9401], ["O", 0.0733, 0.9591, 0.5532], ["Hf", 0.5063, 0.3613, 0.8929], ["Ge", 0.2807, 0.7034, 0.6981], ["Ge", 0.9895, 0.0435, 0.7572], ["O", 0.1627, 0.2578, 0.9001], ["O", 0.8541, 0.7151, 0.9449], ["O", 0.4731, 0.431, 0.9545], ["O", 0.5848, 0.9585, 0.7553], ["O", 0.6703, 0.4192, 0.5564], ["O", 0.6222, 0.6122, 0.4584], ["O", 0.6853, 0.0912, 0.6921], ["O", 0.9513, 0.0785, 0.4918], ["Hf", 0.613, 0.5798, 0.8186], ["O", 0.2625, 0.9633, 0.7363], ["O", 0.9009, 0.4303, 0.8119], ["Hf", 0.9744, 0.1088, 0.5555], ["Hf", 0.2795, 0.6467, 0.8187], ["Hf", 0.2136, 0.8489, 0.5567], ["O", 0.2423, 0.3189, 0.6935], ["O", 0.1237, 0.8727, 0.6328], ["O", 0.2282, 0.022, 0.8669]]}, "definitions": "The barrier for holes is the channel's valence edge less the insulator's, and that for electrons is the insulator's conduction edge less the channel's. By our own rule, the glass's valence edge passes over one filled level for every 20 anions, which in oxides usually puts it 0.2 to 0.7 eV under the highest, and with nitrogen can put it further. Its conduction edge passes over up to as many empty levels that are spread over fewer than ten atoms.", "run_times": ["r²SCAN and HSE06 on the channel's crystal in our DFT code (8 atoms): 120 s on 16 vCPUs (Intel Xeon).", "melt, quench and vibrations of the glass with PET-MAD, 6 runs (105 atoms): 1,122 to 1,193 s each on 4 vCPUs (Intel Xeon).", "r²SCAN relaxation of the glass in our DFT code, 6 runs (105 atoms): 299 to 1,637 s each on 16 vCPUs (Intel Xeon).", "levels of the glass in our DFT code, once with HSE06 and twice with dielectric-dependent PBE0, 6 runs (105 atoms): 559 to 3,301 s each on 16 vCPUs (Intel Xeon).", "melt and quench of the insulator on the channel with PET-MAD, 10 runs (224 atoms): 537 to 1,112 s each on 16 vCPUs (AMD EPYC, Intel Xeon).", "r²SCAN relaxation of the stack in our DFT code, 10 runs (224 atoms): 245 to 516 s each on 16 vCPUs (AMD EPYC, Intel Xeon)."]}